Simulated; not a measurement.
{"material": "amorphous Al₇₁Ca₂₉ oxynitride with 35% N", "family": "silicate glasses and oxynitrides", "design": {"base": "Al", "second": "Ca", "second_percent": 29, "third": null, "third_percent": 0, "fourth": null, "fourth_percent": 0, "nitrogen": 35}, "nominal_atomic_percent": {"Al": 32.97, "Ca": 13.47, "N": 18.75, "O": 34.81}, "method": "One cell of this glass, which learned potentials quenched from the melt and DFT then relaxed. One cell's values scatter about the glass's. Springs kept the hot anions from pairing. So fast a quench leaves more disorder than a real glass has, and the composition may really crystallise or unmix. VASP then calculated the cells in r²SCAN+rVV10 at one k-point, without spin. A cell counts as relaxed if no force is over 0.15 eV/Å. A learned potential proposes how the ions follow a strain or a field, and directions in which it slides are pinned. That can leave one cell's modulus a fifth too high. The moduli are Voigt's averages, an upper bound. Neighbours are counted within 1.32 times the cation's usual distance to its three nearest anions, and their means are over the cations. The mean bond length averages each kind of bond's median. The formation energy is from the elements' crystals and molecules, whose runs had their own cutoff and k-meshes, with no correction. The electrons' responses are plain r²SCAN's. The spectrum is of independent electrons on a finer mesh, with the empty bands raised by HSE06's shift. Tauc's line is fitted where α is 30,000 to 200,000 per cm, and no gap is given where it ends well below the cells' lowest transitions. The index is at 633 nm, from ε∞ in a finite field, with that spectrum's dispersion.", "check_against_measurements": {"summary": "Against measurements on dense films and bulk glasses of oxides and oxynitrides, this method's mean error, and its root-mean-square error in a change, were: density 1% low and 5% (45 cases); Young's modulus 18% low and 21% (29 cases); index 1% high and 3% (34 cases); dielectric constant κ 3% low and 37% (76 cases); Tauc gap 13% low and 23% (31 cases, and 1 with no value). Over amorphous materials of all sorts, they were 1% high and 2% for 50 bond lengths, and 1% high and 13% for 53 coordination numbers. No formation energy or thermal conductivity was compared.", "properties": {"density": {"bar": "met", "least_change_taken_as_resolved": "12%"}, "Young's modulus": {"bar": "missed, with an error in a change of 21% (23% among films), against a bar of 11% and 64% for predicting no change", "least_change_taken_as_resolved": "26%"}, "refractive index": {"bar": "missed, with an error in a change of 4.1% among films, against a bar of 3.5% and 19% for predicting no change", "least_change_taken_as_resolved": "7%"}, "dielectric constant κ": {"bar": "missed, with an error in a change of 37% (45% among films), against a bar of 15% and 90% for predicting no change", "least_change_taken_as_resolved": "45%"}, "Tauc gap": {"bar": "missed, with an error in a change of 23%, against a bar of 9% and 39% for predicting no change", "least_change_taken_as_resolved": "26%"}, "mean bond length": {"bar": "missed, with an error in a change of 2.7% among films, against a bar of 2% and 22% for predicting no change", "least_change_taken_as_resolved": "4%"}, "mean coordination number": {"bar": "missed, with an error in a change of 13% (15% among films), against a bar of 10% and 69% for predicting no change", "least_change_taken_as_resolved": "17%"}}}, "atoms_in_the_cell": {"Al": 33, "Ca": 14, "N": 19, "O": 35}, "density_g_per_cm3": 2.912, "youngs_modulus_gpa": 111.044, "mean_coordination": 4.447, "mean_bond_length_angstrom": 2.048, "formation_energy_ev_per_atom": -2.525, "static_dielectric_constant": 10.24, "refractive_index": 1.842, "tauc_gap_ev": 4.065, "bulk_modulus_gpa": 94.416, "shear_modulus_gpa": 42.579, "electronic_dielectric_constant": 3.291, "hse06_gap_between_levels_at_gamma_ev": 3.595, "failures": [], "structure_from_the_learned_potential": {"cubic_cell_side_angstrom": 10.921, "positions_angstrom": {"Al": [[2.274, 8.44, 9.167], [2.769, 2.687, 10.674], [6.459, 1.659, 6.749], [9.3, 6.402, 10.747], [10.081, 3.641, 9.309], [1.514, 4.623, 1.795], [0.995, 10.511, 6.596], [2.016, 2.195, 7.801], [2.527, 7.589, 1.517], [4.488, 3.65, 8.22], [6.515, 9.95, 0.83], [9.711, 10.507, 4.002], [3.766, 4.933, 6.088], [9.131, 10.906, 7.017], [2.654, 2.508, 2.342], [5.421, 6.812, 1.052], [5.097, 8.704, 9.639], [4.315, 5.435, 2.96], [9.429, 5.237, 6.875], [9.64, 5.417, 2.974], [9.399, 10.554, 1.381], [3.977, 5.882, 9.326], [7.348, 4.412, 1.369], [5.076, 3.515, 0.641], [0.612, 5.495, 4.752], [10.558, 7.835, 2.715], [8.084, 9.147, 9.44], [4.34, 0.279, 1.259], [1.89, 9.81, 3.761], [0.983, 6.314, 10.267], [7.72, 8.334, 2.924], [1.505, 9.863, 1.131], [10.539, 8.176, 8.342]], "Ca": [[3.828, 1.545, 5.339], [4.254, 0.246, 8.482], [7.016, 5.888, 8.741], [0.079, 0.686, 9.46], [0.25, 2.09, 4.873], [6.912, 4.708, 4.84], [1.301, 5.052, 7.597], [2.834, 7.933, 6.485], [4.904, 8.941, 3.474], [7.461, 1.632, 9.812], [9.106, 7.885, 5.725], [10.071, 2.686, 1.459], [7.215, 1.795, 3.102], [6.656, 9.488, 6.472]], "N": [[10.314, 6.721, 4.16], [9.281, 9.158, 2.727], [4.0, 2.069, 1.15], [8.112, 10.341, 0.037], [3.13, 3.35, 6.915], [4.991, 10.217, 10.757], [9.183, 9.363, 7.979], [4.001, 4.011, 10.031], [2.278, 6.571, 9.055], [4.732, 5.423, 7.632], [4.057, 7.153, 2.305], [8.342, 4.193, 2.875], [5.132, 6.98, 10.216], [5.617, 5.028, 1.68], [1.27, 8.583, 2.46], [1.155, 9.129, 7.859], [9.384, 0.941, 2.788], [0.49, 10.399, 4.782], [1.42, 3.015, 0.973]], "O": [[10.67, 4.384, 5.86], [10.67, 0.806, 7.086], [4.724, 5.178, 4.641], [0.35, 4.533, 3.141], [8.897, 4.258, 8.199], [2.827, 10.608, 2.128], [2.49, 1.485, 9.402], [0.633, 3.082, 8.463], [2.347, 8.746, 0.03], [10.773, 7.643, 10.072], [6.48, 9.165, 8.66], [8.615, 10.351, 5.402], [0.101, 10.687, 0.594], [6.606, 8.201, 1.582], [10.43, 6.657, 7.365], [1.645, 6.147, 0.973], [3.813, 8.918, 8.42], [8.05, 5.14, 10.89], [7.977, 5.99, 6.31], [9.761, 6.604, 1.584], [10.632, 5.094, 10.206], [2.21, 1.902, 3.88], [6.435, 2.516, 5.226], [2.341, 0.728, 6.855], [3.209, 9.346, 4.808], [2.18, 5.829, 5.594], [6.908, 8.218, 4.424], [9.571, 2.257, 10.229], [8.253, 7.446, 9.812], [6.736, 2.802, 0.759], [2.995, 4.311, 2.69], [7.86, 1.023, 7.562], [5.363, 0.286, 6.442], [5.827, 10.817, 2.307], [5.676, 2.354, 8.222]]}}, "structure_relaxed_by_dft": {"cubic_cell_side_angstrom": 10.911, "positions_angstrom": {"Al": [[2.279, 8.433, 9.155], [2.768, 2.689, 10.664], [6.457, 1.664, 6.748], [9.292, 6.4, 10.731], [10.07, 3.63, 9.306], [1.515, 4.616, 1.792], [0.994, 10.494, 6.585], [2.018, 2.185, 7.794], [2.523, 7.583, 1.507], [4.484, 3.657, 8.213], [6.513, 9.945, 0.836], [9.697, 10.5, 4.004], [3.758, 4.923, 6.073], [9.117, 10.897, 7.011], [2.65, 2.502, 2.34], [5.417, 6.811, 1.054], [5.097, 8.703, 9.635], [4.31, 5.431, 2.955], [9.421, 5.231, 6.868], [9.631, 5.413, 2.963], [9.392, 10.551, 1.386], [3.972, 5.881, 9.317], [7.348, 4.405, 1.359], [5.07, 3.52, 0.634], [0.604, 5.491, 4.745], [10.543, 7.832, 2.709], [8.08, 9.14, 9.431], [4.343, 0.29, 1.262], [1.89, 9.802, 3.759], [0.981, 6.3, 10.256], [7.713, 8.318, 2.926], [1.509, 9.858, 1.131], [10.535, 8.164, 8.334]], "Ca": [[3.813, 1.507, 5.331], [4.254, 0.245, 8.47], [7.015, 5.887, 8.722], [0.081, 0.68, 9.452], [0.233, 2.087, 4.849], [6.906, 4.726, 4.839], [1.299, 5.037, 7.582], [2.86, 7.921, 6.483], [4.896, 8.942, 3.466], [7.449, 1.623, 9.805], [9.096, 7.887, 5.735], [10.063, 2.689, 1.458], [7.218, 1.803, 3.112], [6.634, 9.465, 6.468]], "N": [[10.292, 6.717, 4.155], [9.267, 9.156, 2.728], [3.998, 2.076, 1.147], [8.111, 10.331, 0.038], [3.128, 3.343, 6.908], [4.988, 10.211, 10.753], [9.176, 9.345, 7.965], [3.996, 4.017, 10.02], [2.273, 6.564, 9.037], [4.718, 5.434, 7.615], [4.053, 7.15, 2.303], [8.34, 4.179, 2.87], [5.125, 6.98, 10.208], [5.622, 5.029, 1.677], [1.271, 8.577, 2.458], [1.156, 9.122, 7.854], [9.388, 0.953, 2.793], [0.482, 10.374, 4.781], [1.42, 3.011, 0.969]], "O": [[10.655, 4.377, 5.849], [10.66, 0.801, 7.077], [4.723, 5.166, 4.634], [0.348, 4.533, 3.136], [8.891, 4.253, 8.193], [2.838, 10.592, 2.129], [2.499, 1.48, 9.394], [0.636, 3.072, 8.459], [2.336, 8.739, 0.022], [10.749, 7.617, 10.056], [6.475, 9.172, 8.654], [8.592, 10.35, 5.396], [0.103, 10.682, 0.597], [6.589, 8.203, 1.594], [10.427, 6.648, 7.354], [1.643, 6.14, 0.97], [3.82, 8.908, 8.41], [8.052, 5.121, 10.866], [7.965, 5.997, 6.32], [9.739, 6.604, 1.58], [10.624, 5.078, 10.201], [2.201, 1.884, 3.874], [6.446, 2.525, 5.223], [2.341, 0.715, 6.852], [3.214, 9.354, 4.813], [2.174, 5.817, 5.578], [6.902, 8.195, 4.428], [9.56, 2.242, 10.22], [8.232, 7.441, 9.806], [6.726, 2.797, 0.755], [2.994, 4.303, 2.69], [7.851, 1.02, 7.571], [5.363, 0.291, 6.443], [5.831, 10.818, 2.313], [5.675, 2.365, 8.215]]}}, "run_times": ["melt and quench on the learned potential PET-MAD-S 1.6 (with VASP's single points, to correct its pressure), 6 runs (97 to 101 atoms): 5,678 to 6,936 s each on 4 vCPUs (AMD EPYC, Intel Xeon).", "r²SCAN+rVV10 relaxation in VASP, 6 runs (97 to 101 atoms): 196 to 519 s each on 16 vCPUs (AMD EPYC, Intel Xeon).", "r²SCAN response to a field in VASP, 4 runs (97 to 101 atoms): 608 to 1,470 s each on 16 vCPUs (AMD EPYC, Intel Xeon).", "r²SCAN+rVV10 force constants in VASP, 4 runs (97 to 101 atoms): 437 to 808 s each on 16 vCPUs (AMD EPYC, Intel Xeon).", "r²SCAN+rVV10 elastic constants in VASP, 6 runs (97 to 101 atoms): 701 to 1,250 s each on 16 vCPUs (AMD EPYC, Intel Xeon).", "HSE06 levels in VASP, 4 runs (97 to 101 atoms): 143 to 162 s each on 16 vCPUs (AMD EPYC).", "r²SCAN optical spectrum in VASP, 4 runs (97 to 101 atoms): 388 to 668 s each on 16 vCPUs (AMD EPYC, Intel Xeon)."]}